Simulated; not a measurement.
{"series": "Capture at the levels of Ca_Hf–In_Hf in monoclinic HfO₂", "what_changes": "the charge", "about": "These values are gathered from the members' own records, and the series may have further members that aren't given here. A pair of members is compared in the methods that have both. The methods disagree on it if two put it in opposite orders, each by more than any stated margin, and it's otherwise too close to tell if one is within that margin. Signs are counted likewise. A percentage is null where the mean size is within the margin. Agreement between methods doesn't show that they're right.", "quantities": [{"quantity": "the level above the valence band, in eV", "methods_and_checks": ["DFT, in supercells of 120 to 224 sites, with the screened hybrid HSE06, r²SCAN with 1/ε∞ of exact exchange (DD-r²SCAN), the middle-range hybrid HISS and plain r²SCAN. Each has its own band edges and its own curves, along the line between the two charges' minima. A small v is a vacancy. HSE06's levels passed their lab check, missing 55 measured ones, mostly in Si, Ge and GaN, by 0.13 eV on average (10% of the gap), while HISS's and r²SCAN's failed it. HSE06's differences within a host missed by 0.14 eV, nearly their own mean size, its only three in oxides were about 0.4 eV too shallow, and no gate oxide or silicon nitride was checked."], "members": [{"member": "(0/-1)", "HSE06": 0.93, "DD-r²SCAN": 1.3, "HISS": 1.35, "r²SCAN": 0.28}, {"member": "(-1/-2)", "note": "-2 is never the stable charge. Its own record has further notes.", "HSE06": 2.14, "DD-r²SCAN": 2.3, "HISS": 2.63, "r²SCAN": 1.12}], "agreement": {"margin": 0.03, "all methods": {"on_each_member's_sign": {"disagree": 0}, "on_each_pair's_order": {"disagree": 0}}, "DD-r²SCAN against HSE06": {"on_each_member's_sign": {"disagree": 0}, "on_each_pair's_order": {"disagree": 0}, "mean_difference": 0.265, "mean_absolute_difference_as_percent_of_the_mean_size": 17.3, "mean_absolute_difference_in_changes_between_members_as_percent_of_their_mean_size": 17.4}, "HISS against HSE06": {"on_each_member's_sign": {"disagree": 0}, "on_each_pair's_order": {"disagree": 0}, "mean_difference": 0.455, "mean_absolute_difference_as_percent_of_the_mean_size": 29.6, "mean_absolute_difference_in_changes_between_members_as_percent_of_their_mean_size": 5.8}, "r²SCAN against HSE06": {"on_each_member's_sign": {"disagree": 0}, "on_each_pair's_order": {"disagree": 0}, "mean_difference": -0.835, "mean_absolute_difference_as_percent_of_the_mean_size": 54.4, "mean_absolute_difference_in_changes_between_members_as_percent_of_their_mean_size": 30.6}}}, {"quantity": "the mean of the two charges' relaxation energies, in eV", "methods_and_checks": ["DFT, in supercells of 120 to 224 sites, with the screened hybrid HSE06, r²SCAN with 1/ε∞ of exact exchange (DD-r²SCAN), the middle-range hybrid HISS and plain r²SCAN. Each has its own band edges and its own curves, along the line between the two charges' minima. A small v is a vacancy. These missed their lab check: 20 in HSE06, mostly in GaN, were too large by 0.17 eV on average (53% of their mean), as an offset and not a factor, though changes within a host were good to 28%."], "members": [{"member": "(0/-1)", "note": "HSE06's, DD-r²SCAN's, HISS's and r²SCAN's rest on an extended curve.", "HSE06": 1.32, "DD-r²SCAN": 1.41, "HISS": 1.55, "r²SCAN": 1.02}, {"member": "(-1/-2)", "note": "-2 is never the stable charge. Its own record has further notes. HSE06's, DD-r²SCAN's and r²SCAN's rest on an extended curve.", "HSE06": 3.56, "DD-r²SCAN": 3.81, "HISS": 4.13}]}, {"quantity": "the classical barrier to capturing an electron, in eV, where the level is in the gap and the curves give one under 2.5", "methods_and_checks": ["DFT, in supercells of 120 to 224 sites, with the screened hybrid HSE06, r²SCAN with 1/ε∞ of exact exchange (DD-r²SCAN), the middle-range hybrid HISS and plain r²SCAN. Each has its own band edges and its own curves, along the line between the two charges' minima. A small v is a vacancy. These missed their lab check: half of 16 in HSE06 were 0.12 to 2.3 eV where the measured activation energy is under 0.09, so a high one doesn't show that the real capture is slow."], "members": [{"member": "(0/-1)"}, {"member": "(-1/-2)", "note": "-2 is never the stable charge. Its own record has further notes. HSE06's, DD-r²SCAN's, HISS's and r²SCAN's rest on an extended curve.", "HSE06": 0.04, "DD-r²SCAN": 0.01, "HISS": 0.06, "r²SCAN": 0.02}]}, {"quantity": "the classical barrier to capturing a hole, in eV, where the level is in the gap and the curves give one under 2.5", "methods_and_checks": ["DFT, in supercells of 120 to 224 sites, with the screened hybrid HSE06, r²SCAN with 1/ε∞ of exact exchange (DD-r²SCAN), the middle-range hybrid HISS and plain r²SCAN. Each has its own band edges and its own curves, along the line between the two charges' minima. A small v is a vacancy. These missed their lab check: half of 16 in HSE06 were 0.12 to 2.3 eV where the measured activation energy is under 0.09, so a high one doesn't show that the real capture is slow."], "members": [{"member": "(0/-1)", "note": "HSE06's, DD-r²SCAN's, HISS's and r²SCAN's rest on an extended curve.", "HSE06": 0.02, "DD-r²SCAN": 0.0, "HISS": 0.0}, {"member": "(-1/-2)", "note": "-2 is never the stable charge. Its own record has further notes. r²SCAN's rests on an extended curve."}]}]}